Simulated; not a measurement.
{"formula": "NaFeF3", "space_group": "Cmcm", "property": "lattice thermal conductivity", "of": {"temperature_K": 300}, "method": {"name": "the phonons' Boltzmann equation with three-phonon, four-phonon and isotope scattering but none by spins, and wave-like tunnelling between branches, on forces from r²SCAN+U", "program": "The DFT code, phono3py 4.13 and FourPhonon 1.3, with our own scripts for the force constants", "known_error": "In our test of r²SCAN near 300 K on 7 crystals with such strongly damped phonons, it was typically a factor of 1.4 from the measured value, and mostly too low. None of those was a metal or a magnet, or held hydrogen."}, "notes": ["The conductivity is a mean over directions, for the perfect lattice as it is at 0 K, whether or not that survives to this temperature.", "The force constants were fitted to the forces in 128 randomly displaced supercells, with Born charges found by perturbation theory with PBEsol+U, on the crystal as relaxed in that, with a U of 3.5 eV on Fe.", "The forces are those of the antiferromagnetic state that was calculated, at 0 K. Heat that the spins carry is left out, and so is their scattering of phonons. That scattering would lower the lattice's part, above all where the spins are disordered. In our test at 300 K, MnF₂, MnO and MnTe, and NiO and Fe₂O₃ with a U, came out at 0.7 to 1.4 times their measured conductivities, but Cr₂O₃ at 3.4 times.", "The strongest bonds set the cubic forces' share, which says little of a loosely held atom.", "The carriers' medians are weighted by the heat that each mode carries, and that of the free path needn't be the product of the other two. These medians follow whichever modes still carry the heat, so more scattering can raise them.", "Branches are counted from the lowest at each wavevector.", "The phonons' mesh has 1,050 wavevectors, and a listed mode's share of the heat is that of all its equivalent wavevectors together. The modes nearest Γ also stand for the longer waves that the mesh misses, so their shares, and those of the lowest frequencies, depend on the mesh. The four-phonon rates are sampled at random, so the lifetime and share of a mode that is scattered mostly that way can be far off.", "Tunnelling between branches is in the conductivity, and is left out of the shares of the heat and of the medians.", "An element's sites are numbered in the order in which the structure lists them.", "The heat capacity and the diffusivity too are the vibrations' alone.", "Wavevectors q are in the reciprocal axes of the conventional cell. After ≡ comes the shortest equivalent one.", "The remaining notes are on the crystal's structure and ground state.", "The measured crystal that matches it was made under high pressure, and may be only metastable at normal pressure.", "In our tests on five chlorides and bromides, the gap in r²SCAN with a U was up to 1.5 eV too narrow. We have tested no fluoride, whose gap may be several eV too narrow.", "r²SCAN+U can choose the wrong magnetic order, or give one to a crystal that really has none."], "caution": "Some of these results are doubtful; see the notes after them.", "values": {"conductivity_W_per_m_K": 2.4, "conductivity_by_axis_W_per_m_K": {"a": 2.8, "b": 1.8, "c": 2.8}, "isotopically_pure_conductivity_W_per_m_K": 2.4, "conductivity_in_100_nm_grains_W_per_m_K": 2.2, "conductivity_by_axis_within_one_100_nm_grain_W_per_m_K": {"a": 2.6, "b": 1.6, "c": 2.6}, "frequency_below_which_heat_is_carried_in_100_nm_grains_cm-1": {"50%": 89, "90%": 296}, "percent_of_heat_by_the_lowest_three_branches_in_100_nm_grains": 52, "lattice_thermal_diffusivity_mm2_per_s": 0.78, "isochoric_heat_capacity_MJ_per_m3_K": 3.13, "heat_carriers": {"median_free_path_nm": 3.6, "median_speed_km_per_s": 2.5, "median_lifetime_ps": 1.4, "percent_of_heat_capacity_that_carries_half_the_heat": 2.6}, "frequency_below_which_heat_is_carried_cm-1": {"50%": 80, "90%": 290}, "percent_of_heat_by_frequency_cm-1": {"0 to 50": 29, "50 to 100": 30, "100 to 150": 12, "150 to 200": 9, "200 to 250": 5, "250 to 300": 6, "300 to 350": 3, "350 to 400": 3, "over 400": 2}, "percent_of_heat_by_branch": {"1": 16, "2": 23, "3": 18, "4": 6, "5": 4, "6": 2, "7 to 30": 31}, "modes_that_carry_the_most_heat": [{"branch": 3, "at": "q = (0, 1/5, 0)", "equivalent_wavevectors": 2, "frequency_cm-1": 32, "speed_km_per_s": 4.9, "lifetime_ps": 15, "percent_of_heat": 2.3}, {"branch": 3, "at": "q = (0, 0, 1/7)", "equivalent_wavevectors": 2, "frequency_cm-1": 38, "speed_km_per_s": 5.8, "lifetime_ps": 10, "percent_of_heat": 2.2}, {"branch": 2, "at": "q = (1/15, 1/5, 0)", "equivalent_wavevectors": 4, "frequency_cm-1": 26, "speed_km_per_s": 2.8, "lifetime_ps": 23, "percent_of_heat": 2.1}, {"branch": 2, "at": "q = (0, 1/5, 1/7)", "equivalent_wavevectors": 4, "frequency_cm-1": 26, "speed_km_per_s": 2.8, "lifetime_ps": 23, "percent_of_heat": 2.0}, {"branch": 3, "at": "q = (1/15, 0, 0)", "equivalent_wavevectors": 2, "frequency_cm-1": 40, "speed_km_per_s": 5.5, "lifetime_ps": 8.8, "percent_of_heat": 1.9}, {"branch": 2, "at": "q = (1/15, 0, 1/7)", "equivalent_wavevectors": 4, "frequency_cm-1": 33, "speed_km_per_s": 3.5, "lifetime_ps": 12, "percent_of_heat": 1.8}, {"branch": 2, "at": "q = (1/15, 1/5, 1/7)", "equivalent_wavevectors": 8, "frequency_cm-1": 37, "speed_km_per_s": 3.4, "lifetime_ps": 6.2, "percent_of_heat": 1.5}, {"branch": 3, "at": "q = (1/15, 0, 1/7)", "equivalent_wavevectors": 4, "frequency_cm-1": 47, "speed_km_per_s": 4.9, "lifetime_ps": 4.6, "percent_of_heat": 1.3}], "heat_capacity_weighted_anharmonic_linewidth_percent_of_frequency": 6.1, "cubic_forces_at_classical_thermal_displacements_percent_of_harmonic": 24, "four_phonon_percent_of_heat_carrying_phonons_scattering": 18, "tunnelling_percent_of_conductivity": 24}, "structure": {"cell": {"a": 3.123, "b": 10.176, "c": 7.372}, "sites": [["Na", "4c", 0, 0.25, 0.25], ["Fe", "4a", 0, 0, 0], ["F", "4c", 0, 0.9159, 0.25], ["F", "8f", 0, 0.3684, 0.5588]], "relaxed_in": "r²SCAN+U (U = 2.5 eV on Fe)", "starting_structure": "a measured one from the Crystallography Open Database"}, "ground_state": {"method": "r²SCAN+U", "program": "dft", "energy_above_hull_meV_per_atom": 5, "magnetic_order": "antiferromagnetic"}, "notes_on_the_results": {"notes": ["The conductivity would be 19% higher without four-phonon scattering, and 1% lower in the relaxation-time approximation.", "Our own correction for the longest sound waves, which phono3py's mesh samples poorly, gives 7% of the conductivity.", "The grains' walls are taken to scatter every phonon. The conductivity in grains includes 0.58 W/(m K) of tunnelling, which was calculated again with the walls' scattering added to the modes' widths. The values by axis within one grain include tunnelling.", "Tunnelling isn't calculated again for the mean values without four-phonon scattering and with one isotope of each element, but is held at 0.58 W/(m K).", "By the fitted force constants, the lowest optical mode at Γ is 76 cm⁻¹, moving the atoms mostly along a, with 67% of its kinetic energy on Fe and 33% on F (33% on F2); and the lowest mode of the waves that double the cell, at the zone-boundary point q = (1, 0, 0) ≡ (0, 1, 0), is 48 cm⁻¹, moving the atoms mostly along c, with 46% of its kinetic energy on F (35% on F2 and 11% on F1) and 44% on Fe. A mode can be low because its atoms are heavy, so these shares needn't show which atom is held most loosely.", "At 300 K its phonons are strongly damped. Heat then also shifts their frequencies, which is left out, and can change the value by a third or more.", "A separate calculation of its harmonic spectrum, by frozen waves, found no imaginary mode at its own wavevectors."]}, "run_times": {"this_property": ["Drawing of randomly displaced supercells: 2 s on 4 vCPUs (AMD EPYC).", "r²SCAN+U single point, 96 runs (spin-polarised): from 19 s (40 atoms, 2×2×2 k-mesh) to 74 s (50 atoms, 8 k-points) on 16 vCPUs (AMD EPYC), summing to 48 min.", "r²SCAN+U single point, 36 runs (spin-polarised): from 32 s to 96 s (both of those: 30 atoms, 12 k-points) on 4 vCPUs (AMD EPYC), summing to 38 min.", "PBEsol+U single point, 5 runs (10 atoms, spin-polarised): from 7 s (48 k-points, light settings) to 30 s (400 k-points) on 4 vCPUs (AMD EPYC), summing to 69 s.", "PBEsol+U search for the lowest filling of the orbitals, 2 runs (10 atoms, 24 k-points, spin-polarised, light settings): 7 to 17 s each on 4 vCPUs (AMD EPYC).", "PBEsol+U relaxation (10 atoms, 96 k-points, spin-polarised, 6 steps): 18 s on 4 vCPUs (AMD EPYC).", "PBEsol+U single point with band energies, 2 runs (10 atoms, 400 k-points, spin-polarised): 10 s (bands at 37 k-points) and 12 s (bands at 139 k-points) on 16 vCPUs (AMD EPYC).", "PBEsol+U DFPT permittivity and Born charges with their ground state (10 atoms, 96 k-points, further k-points of its own for the field's response, spin-polarised): 39 s on 16 vCPUs (AMD EPYC).", "phono3py and FourPhonon, phonon Boltzmann transport with three-phonon scattering and randomly sampled four-phonon processes, after a fit of force constants to given forces (10 atoms, 1,050 three-phonon q-points): 7.7 min on 16 vCPUs (AMD EPYC).", "Together these used 18 vCPU-hours."]}}